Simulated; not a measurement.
{"formula": "Cu3AsO4", "space_group": "I-42m", "property": "Seebeck coefficient against doping and temperature", "of": {"carriers": "electrons"}, "method": {"name": "Boltzmann equation at a constant relaxation time, on HSE06's bands with spin–orbit coupling, as our own script fitted them to its levels and r²SCAN's", "program": "The DFT code and BoltzTraP2 26.3.1", "known_error": "In our tests on five undoped semimetals at 300 K, it had the wrong sign in two, and missed the measured coefficients by 8 to 79 μV/K, while it gave another, Fe₂VAl, a false gap of about 1 eV. In later tests with the DFT code on ScAs and WSi₂, whose bands overlap by over 1 eV, it had the right signs, and missed their small coefficients by up to 7 μV/K. Our only test on a doped crystal whose bands overlap by over 0.1 eV in r²SCAN was Cu₃SbSe₄, which is really a semiconductor, and there it missed measured coefficients by up to 370 μV/K."}, "notes": ["BoltzTraP2 interpolated the bands from 97 k-points that symmetry leaves distinct, and misses further points near the edges by about 2 meV.", "The undoped values hang on the gap, and the coefficient above all on the assumption that electrons and holes have the same relaxation time. At 300 K they hold only for a perfect crystal, since a real one's defects can outnumber so few carriers.", "Each mass is that of one parabolic band with as many electrons and the same conductivity or Seebeck coefficient. Those are of the electrons alone, and count the undoped crystal's own among them.", "The values without an axis are for grains of all orientations side by side.", "While one sign of carrier conducts, the coefficient depends on how the relaxation time changes with energy, and not on its length. The second set of values has scattering in proportion to the density of states, which in doped crystals missed measurements by more, nearly always falling short, and sometimes had the wrong sign.", "The highest power factor is sought among the dopings of 10¹⁷ to 10²¹ per cm³ that give the coefficient the carriers' own sign, and leave the Fermi level within 0.5 eV of the gap.", "Doping only moves the Fermi level in the static crystal's bands, which is crude at 10²¹ per cm³. Phonon drag and polarons are left out, and whether the crystal can be so doped or so heated isn't calculated.", "The remaining notes are on the crystal's structure and ground state.", "r²SCAN binds monovalent Cu in oxides too weakly against divalent Cu and the metal, by about 0.1 eV for each Cu atom in our test against measurement. So it makes Cu₂O unstable against CuO and Cu, though the real one is stable.", "r²SCAN puts Cu's and Ag's filled d levels too high, so such a compound's gap is typically 0.8 to 1.5 eV too narrow, and can close."], "caution": "Some of these results are doubtful; see the notes after them.", "structure": {"cell": {"a": 4.576, "c": 9.147}, "sites": [["Cu", "2a", 0, 0, 0], ["Cu", "4d", 0, 0.5, 0.25], ["As", "2b", 0, 0, 0.5], ["O", "8i", 0.2169, 0.2169, 0.3911]], "relaxed_in": "r²SCAN", "starting_structure": "a calculated one from the Open Quantum Materials Database"}, "values": {"net_doping_per_cm3": [1e+18, 1e+19, 1e+20, 1e+21], "seebeck_coefficient_microvolt_per_K": {"300 K": [-343, -160, -45, null], "600 K": [-282, -231, -87, null], "900 K": [-200, -196, -122, null]}, "seebeck_coefficient_with_scattering_by_density_of_states_microvolt_per_K": {"300 K": [-294, -119, -23, null], "600 K": [-273, -187, -50, null], "900 K": [-180, -166, -76, null]}, "seebeck_coefficient_by_axis_microvolt_per_K": {"a": {"300 K": [-343, -160, -45, null], "600 K": [-274, -230, -86, null], "900 K": [-195, -192, -121, null]}, "c": {"300 K": [-344, -161, -45, null], "600 K": [-300, -235, -88, null], "900 K": [-213, -206, -124, null]}}, "conductivity_over_relaxation_time_1e18_per_ohm_m_s": {"300 K": [0.088, 0.87, 7.7, null], "600 K": [0.32, 0.89, 7.5, null], "900 K": [1.7, 2.1, 7.4, null]}, "conductivity_over_relaxation_time_by_axis_1e18_per_ohm_m_s": {"a": {"300 K": [0.092, 0.91, 8.0, null], "600 K": [0.34, 0.93, 7.8, null], "900 K": [1.8, 2.1, 7.6, null]}, "c": {"300 K": [0.08, 0.78, 7.1, null], "600 K": [0.29, 0.82, 7.0, null], "900 K": [1.6, 1.9, 6.9, null]}}, "undoped_seebeck_coefficient_microvolt_per_K": {"300 K": -534, "600 K": -280, "900 K": -201}, "undoped_seebeck_coefficient_with_scattering_by_density_of_states_microvolt_per_K": {"300 K": -627, "600 K": -285, "900 K": -182}, "undoped_seebeck_coefficient_by_axis_microvolt_per_K": {"a": {"300 K": -514, "600 K": -270, "900 K": -195}, "c": {"300 K": -582, "600 K": -303, "900 K": -214}}, "undoped_conductivity_over_relaxation_time_1e18_per_ohm_m_s": {"300 K": 0.0019, "600 K": 0.28, "900 K": 1.7}, "undoped_conductivity_over_relaxation_time_by_axis_1e18_per_ohm_m_s": {"a": {"300 K": 0.002, "600 K": 0.29, "900 K": 1.8}, "c": {"300 K": 0.0017, "600 K": 0.25, "900 K": 1.5}}, "undoped_carriers_of_each_sign_per_cm3": {"300 K": 2e+16, "600 K": 3.1e+18, "900 K": 2.1e+19}, "fermi_level_above_the_conduction_band_bottom_eV": {"300 K": [-0.04, 0.04, 0.23, null], "600 K": [-0.06, 0.0, 0.22, null], "900 K": [0.01, 0.03, 0.2, null]}, "conductivity_mass_in_electron_masses": {"300 K": [0.32, 0.32, 0.37, null], "600 K": [0.34, 0.34, 0.38, null], "900 K": [0.36, 0.36, 0.39, null]}, "seebeck_mass_in_electron_masses": {"300 K": [0.31, 0.31, 0.32, null], "600 K": [0.32, 0.32, 0.33, null], "900 K": [0.33, 0.33, 0.34, null]}, "highest_power_factor_over_relaxation_time_1e10_W_per_m_K2_s": {"300 K": 2.3, "600 K": 6.2, "900 K": 11}, "doping_at_that_power_factor_per_cm3": {"300 K": 1e+19, "600 K": 4e+19, "900 K": 9e+19}, "seebeck_coefficient_at_that_power_factor_microvolt_per_K": {"300 K": -134, "600 K": -134, "900 K": -126}, "gap_of_these_bands_eV": 0.39}, "ground_state": {"method": "r²SCAN", "program": "dft", "energy_above_hull_meV_per_atom": 157, "magnetic_order": "none"}, "notes_on_the_results": {"notes": ["The bands are r²SCAN's, corrected by a fit to HSE06's own levels at 66 k-points. Near the edges the fit misses a point that is left out of it by about 21 meV, on average.", "The bands have a gap of 0.39 eV, against an overlap of 0.12 eV in r²SCAN with spin–orbit coupling.", "Within 0.3 eV of their bottom, the conduction bands have minima at Γ (one valley). Near the valence band's top the fit misses one of HSE06's own levels by 168 meV.", "If the real crystal has a gap, even HSE06 may leave it too narrow or closed, since the structure was relaxed without one, which can move the bonds that set it.", "The undoped crystal's own electrons and holes change the coefficient by 10 μV/K or more up to 10¹⁹ per cm³ at 600 K and up to 10¹⁹ at 900 K, and the second set's often at heavier doping and lower temperature too. Those values hang on the gap, and on giving electrons and holes the same relaxation time.", "A null Seebeck coefficient at one doping is where the Fermi level would lie over 0.5 eV beyond the gap, which wasn't calculated."]}, "run_times": {"this_property": ["r²SCAN+SOC single point with band energies, 6 runs (8 atoms, 600 k-points): from 12 s (bands at 12 k-points) to 28 s (bands at 132 k-points) on 16 vCPUs (AMD EPYC), summing to 1.7 min.", "Gaussian-process model of a hybrid's correction to the bands, 5 runs: 2 to 4 s each on 4 vCPUs (Intel Xeon), summing to 14 s.", "HSE06+SOC single point with band energies, 4 runs (8 atoms, 75 k-points, light settings): from 66 s (bands at 12 k-points) to 86 s (bands at 18 k-points) on 16 vCPUs (AMD EPYC), summing to 5.1 min.", "BoltzTraP2, band interpolation and Boltzmann transport (8 atoms, 22 bands, 97 irreducible k-points): 14 s on 4 vCPUs (Intel Xeon).", "BoltzTraP2, band interpolation and search for valleys (8 atoms, 22 bands, 97 irreducible k-points): 4 s on 4 vCPUs (Intel Xeon).", "Together these used 1.9 vCPU-hours."]}}